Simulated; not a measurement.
{"formula": "BaIn2Se4", "space_group": "Fddd", "property": "refractive index and optical absorption", "method": {"name": "r²SCAN+rVV10 by independent particles, moved to HSE06's gap, without excitons, local fields, phonons or spin–orbit coupling", "program": "dft", "known_error": "In our tests on 54 crystals with direct gaps over 1.2 eV, it missed the refractive index measured below the gap by 3% on average, while Abbe numbers were about a quarter too high, and absorption near the edge was often only half the measured."}, "notes": ["The onsets share the error of HSE06's gap. In our tests on 150 semiconductors to which it gave 1 to 4 eV, HSE06 missed the measured gap by 0.3 eV on average, and was up to about 1 eV too narrow in ionic ones.", "The remaining notes are on the crystal's structure and ground state.", "The gap in r²SCAN+rVV10 is typically 20 to 30% too narrow, by our tests."], "caution": "Some of these results are doubtful; see the notes after them.", "structure": {"origin_choice": 2, "cell": {"a": 13.639, "b": 22.529, "c": 22.768}, "sites": [["Ba", "8a", 0.125, 0.125, 0.125], ["Ba", "8b", 0.125, 0.125, 0.625], ["Ba", "16g", 0.125, 0.125, 0.3726], ["In", "32h", 0.0868, 0.3043, 0.2498], ["In", "32h", 0.1245, 0.2613, 0.7507], ["Se", "32h", 0.001, 0.25, 0.3372], ["Se", "32h", 0.0014, 0.2504, 0.6633], ["Se", "32h", 0.0043, 0.0927, 0.2488], ["Se", "32h", 0.0166, 0.0853, 0.7512]], "relaxed_in": "r²SCAN+rVV10", "starting_structure": "a calculated one from the Materials Project"}, "values": {"refractive_index_at_long_wavelengths": 2.43, "electronic_permittivity": 5.9, "refractive_index_at_589_nm": 2.62, "refractive_index_at_589_nm_by_polarisation": {"along a": 2.76, "along b": 2.56, "along c": 2.53}, "birefringence_at_long_wavelengths": 0.178, "birefringence_at_589_nm": 0.236, "abbe_number": null, "onset_of_direct_absorption_at_1_per_μm_eV": 2.7, "onset_above_band_gap_eV": 0.03, "onset_of_direct_absorption_at_10_per_μm_eV": 3.34, "direct_absorption_at_589_nm_per_μm": 0, "efficiency_of_an_ideal_solar_cell_0.5_μm_thick_by_direct_absorption_percent": 8.7}, "ground_state": {"method": "r²SCAN+rVV10", "program": "dft", "energy_above_hull_meV_per_atom": 0, "magnetic_order": "none"}, "notes_on_the_results": {"notes": ["Every transition is moved up by 0.45 eV, which makes the least direct gap 2.67 eV, as in HSE06. That is also its band gap.", "The transition across r²SCAN+rVV10's least direct gap, at Γ, is allowed: its Kane energy 2|p|²/m is 5.77 eV, as a mean over polarisations (11 along a, 0.00 along b and 6.5 along c). That is summed over the 2 transitions within about 0.03 eV of the lowest. Another strong transition lies only 0.08 eV higher, and isn't counted.", "Some polarisation reaches 1 per μm at 2.68 eV, and at 2.77 eV all of them do, a spread of 0.08 eV. By axis, it is first reached at 2.68 eV along a, 2.77 eV along b and 2.69 eV along c.", "Up to 10 eV, the mean ε₂, smoothed by 0.1 eV, has peaks of 7.9 at 4.4 eV and 8.8 at 5.9 eV.", "The mean index rises by 0.2005 from 656 to 486 nm, for an Abbe number of 8.1, which doesn't count, since the crystal absorbs at or near those wavelengths.", "Sunlight (AM1.5G) offers 4.3 mA/cm² above the band gap of 2.67 eV, of which a film 500 nm thick on a mirror, with no reflection at its front, absorbs 4.0. With only the radiative loss of a perfect absorber with that gap, a film's efficiency would be 8.7%.", "Spin–orbit coupling, which is left out, narrows the band gap by 0.13 eV, and may move the onsets by as much."]}, "run_times": {"this_property": ["HSE06 single point (56 atoms, 3 k-points): 23 s on 32 vCPUs (AMD EPYC).", "r²SCAN+rVV10 single point with independent-particle optics (56 atoms, 16 k-points, 742 bands, k·p interpolation between the k-points): 4.5 min on 16 vCPUs (AMD EPYC).", "r²SCAN+rVV10 single point with independent-particle optics (56 atoms, 16 k-points, 1 k-point for the optics, 146 empty bands): 2.5 min on 16 vCPUs (AMD EPYC).", "Together these used 2.1 vCPU-hours."]}}